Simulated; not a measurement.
{"formula": "Na3GdI3Br3", "space_group": "R3", "property": "refractive index and optical absorption", "method": {"name": "r²SCAN+rVV10 by independent particles, moved to HSE06's gap, without excitons, local fields, phonons or spin–orbit coupling", "program": "dft", "known_error": "We have no test on magnets, and in our tests on 54 other crystals with direct gaps over 1.2 eV, it missed the refractive index measured below the gap by 3% on average."}, "notes": ["In a magnet one shift for all transitions is crude, and those within an ion's own shell, which colour many such crystals, are missing. If p, d or f levels of I form a band edge, spin–orbit coupling mixes them, which can brighten a weak or forbidden transition, though not one that parity forbids. r²SCAN+rVV10 misplaces the f levels of Gd, so the transitions from or to them are unreliable.", "Spin–orbit coupling, which is left out, narrows the band gap by an estimated 0.49 eV, and may move the onsets by as much.", "The onsets rest on HSE06's gap, which is too narrow in such halides, and leave out excitons, which lower a real edge and so take back part of that error. In our tests on five, that gap lay from 1.5 eV under the measured edge of absorption to 0.3 above it.", "Coordinates of k are in the reciprocal axes of the conventional cell.", "The remaining notes are on the crystal's structure and ground state.", "The gap of a halide in r²SCAN+rVV10 is typically 25 to 35% too narrow, by our tests.", "With spin–orbit coupling a gap in r²SCAN+rVV10 is usually too narrow, so it needn't be nearer the real one than the gap without.", "r²SCAN+rVV10 can choose the wrong magnetic order, or give one to a crystal that really has none."], "caution": "The crystal's structure or ground state is in some doubt; see the notes after the results.", "structure": {"cell": {"a": 7.54, "c": 20.627}, "sites": [["Na", "3a", 0, 0, 0], ["Na", "3a", 0, 0, 0.1723], ["Na", "3a", 0, 0, 0.4781], ["Gd", "3a", 0, 0, 0.6801], ["I", "9b", 0.0179, 0.668, 0.2537], ["Br", "9b", 0, 0.3611, 0.419]], "relaxed_in": "r²SCAN+rVV10", "starting_structure": "a calculated one, made by putting other elements into a structure from the Materials Project or the Crystallography Open Database and relaxing it with the learned potential PET-OMat"}, "values": {"refractive_index_at_long_wavelengths": 1.78, "electronic_permittivity": 3.17, "refractive_index_at_589_nm": 1.81, "refractive_index_at_589_nm_by_polarisation": {"across c": 1.81, "along c": 1.82}, "birefringence_at_long_wavelengths": 0.003, "birefringence_at_589_nm": 0.004, "abbe_number": 33, "onset_of_direct_absorption_at_1_per_μm_eV": 4.49, "onset_above_band_gap_eV": 0.27, "onset_of_direct_absorption_at_10_per_μm_eV": 5.59, "direct_absorption_at_589_nm_per_μm": 0, "efficiency_of_an_ideal_solar_cell_0.5_μm_thick_by_direct_absorption_percent": 0.0}, "ground_state": {"method": "r²SCAN+rVV10", "program": "dft", "energy_above_hull_meV_per_atom": 34, "magnetic_order": "ferromagnetic", "kind_of_order_is_decided_in_this_method": false}, "notes_on_the_results": {"notes": ["Every transition is moved up by 1.79 eV, which makes the least direct gap 4.39 eV, as in HSE06. The band gap in HSE06 is 4.22 eV, and without phonons nothing is absorbed between the two.", "The transition across r²SCAN+rVV10's least direct gap, at a point near k = (0, 0, 0.25), is forbidden or nearly so: its Kane energy 2|p|²/m is under 0.01 eV. The first transition at that point whose mean Kane energy is 1 eV or more lies 1.87 eV higher.", "The polarisations' onsets lie close together: their spread, from where one reaches 1 per μm to where all do, is 0.02 eV.", "Up to 11 eV, the mean ε₂, smoothed by 0.1 eV, has peaks of 1.2 at 5.7 eV and 5.8 at 9.1 eV.", "The remaining notes are on the crystal's structure and ground state.", "The magnetic order is undecided, since the lowest states are too close to rank with confidence. The spins lie 7.5 Å or more apart and hardly couple, so they would be paramagnetic at all but the lowest temperatures."]}, "run_times": {"this_property": ["HSE06 single point with band energies (10 atoms, 25 k-points, bands at 5 k-points, spin-polarised): 74 s on 16 vCPUs (Intel Xeon 6975P-C).", "r²SCAN+rVV10 single point with independent-particle optics (10 atoms, 128 k-points, 133 bands, k·p interpolation between the k-points, spin-polarised): 62 s on 16 vCPUs (Intel Xeon).", "r²SCAN+rVV10 single point with independent-particle optics (10 atoms, 128 k-points, 1 k-point for the optics, 36 empty bands, spin-polarised): 84 s on 16 vCPUs (Intel Xeon).", "Together these used 59 vCPU-minutes."]}}